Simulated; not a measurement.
{"formula": "BaGa2Ge2O8", "space_group": "P2_1/c", "property": "point defect", "of": {"defect": "K on Ba's site"}, "method": {"name": "HSE06 supercell at one k-point, with the atoms held where r²SCAN left them after a search in PBEsol, and corrected for its size", "program": "VASP 6.6.1, with our DFT code for the band gap and the permittivities, and pydefect 0.10.1 for the correction", "known_error": "Only two deep acceptors' levels were checked, which were 0.06 and 0.13 eV deeper than measured; it binds localised holes less deeply than our study in r²SCAN, by up to 2 eV in the widest gaps."}, "notes": ["Charges from +1 to −1 were calculated, in a supercell of 104 atoms whose images lie 12.8 Å apart. There, at one mean-value k-point, away from Γ, VASP relaxed ten defect structures with PBEsol, and then, with r²SCAN, the best at each charge that the defect held. A relaxation stops, often at its first step in the second functional, once it is predicted to gain under 4 meV more in the first or 8 meV in the second, and that gain is counted. One that runs out of steps may have up to 50 meV left. The size correction (after Kumagai and Oba) uses a static permittivity of 7.1 to 7.3 by axis.", "Only the nearest neighbours are listed, so longer bonds may be left out.", "The remaining notes are on the crystal's structure and ground state.", "The gap in r²SCAN is typically 20 to 30% too narrow, by our tests."], "caution": "Some of these results are doubtful; see the notes after them.", "structure": {"cell": {"a": 8.794, "b": 9.954, "c": 9.372, "beta": 90.32}, "sites": [["Ba", "4e", 0.2499, 0.0879, 0.1087], ["Ga", "4e", 0.0712, 0.6919, 0.0615], ["Ga", "4e", 0.4328, 0.0798, 0.7288], ["Ge", "4e", 0.0628, 0.0835, 0.7355], ["Ge", "4e", 0.4386, 0.6961, 0.065], ["O", "4e", 0.006, 0.0771, 0.3027], ["O", "4e", 0.0587, 0.6336, 0.6257], ["O", "4e", 0.0629, 0.1916, 0.5898], ["O", "4e", 0.2447, 0.0879, 0.8137], ["O", "4e", 0.2609, 0.6433, 0.0065], ["O", "4e", 0.4297, 0.1906, 0.5746], ["O", "4e", 0.4411, 0.6363, 0.624], ["O", "4e", 0.4928, 0.0896, 0.2992]], "relaxed_in": "r²SCAN", "starting_structure": "a measured one from the Crystallography Open Database"}, "values": {"host_band_gap_eV": 5.32, "stable_charges": [0, -1], "further_charges_may_be_stable": true, "transition_levels": [{"charges": "0/-1", "above_valence_band_eV": 0.84, "below_conduction_band_eV": 4.48}]}, "ground_state": {"method": "r²SCAN", "program": "our DFT code", "energy_above_hull_meV_per_atom": 0, "magnetic_order": "none"}, "notes_on_the_results": {"notes": ["VASP then ran HSE06 on two of the defect's structures and on the perfect cell, with the atoms held. Those are the states that were stable in r²SCAN or might become so, and the hybrid hasn't tested any other charge. The valence-band top is the perfect cell's highest level, moved by r²SCAN's step from its k-point to the true top, and the gap of 5.3 eV is HSE06's by our DFT code.", "As the Fermi level rises through the gap, the defect's charge goes from 0 to −1. (0/−1) lies 0.84 eV above the valence-band top and 4.48 eV below the conduction-band bottom. No positive state was found to be stable in the gap (but no starting structure put a second hole into the first one's distortion).", "Counting from the valence-band top, the study from r²SCAN's energies, in the same gap, has (0/−1) at 1.61 eV. That study's energy at a charge of 0 isn't plain r²SCAN's, whose self-interaction tends to spread a carrier. The trapped hole's energy is taken from its orbital, as calculated in the same structure without that carrier.", "At a charge of −1, it has 7 O at 2.74 to 2.86 Å, where Ba had 7 O at 2.73 to 2.82 Å. At a charge of 0, with one unpaired electron and 78% of the atoms' spin on one O, it has 7 O at 2.71 to 2.89 Å, where Ba had 7 O at 2.73 to 2.82 Å.", "With self-interaction taken out, the study in r²SCAN traps a hole 1.61 eV from the valence-band top, at a charge of 0. Methods can differ by half an eV or more on such a carrier, even on one structure.", "HSE06 often makes so wide a gap too narrow, by a few tenths of an eV or, in the widest, by over 2 eV, so levels may lie further from one edge or both than is given, and one just inside the true gap may be missed.", "The remaining notes are on the crystal's structure and ground state.", "An estimate puts this formula's other structure higher. It rests on a stored DFT result in our DFT code's r²SCAN+rVV10, shifted by a fit to the scale of our DFT code's r²SCAN. Only the shift depends on a structure that a learned potential relaxed."]}, "run_times": {"this_property": ["Our DFT code, r²SCAN single point (52 atoms, 16 k-points): 18 s on 16 vCPUs (AMD EPYC).", "Our DFT code, HSE06 single point with band energies (52 atoms, 8 k-points, bands at 1 k-point): 3.6 min on 32 vCPUs (AMD EPYC).", "Our DFT code, r²SCAN single point with band energies (52 atoms, 24 k-points, bands at 4 k-points): 23 s on 16 vCPUs (AMD EPYC).", "Our DFT code, r²SCAN DFPT Γ-point phonons, permittivity and Born charges with their ground state (52 atoms, 16 k-points, further k-points of its own for the field's response): 4.8 min on 16 vCPUs (AMD EPYC).", "pydefect, finite-size charge corrections, 19 runs: 2 to 3 s each on 4 vCPUs, summing to 49 s.", "Its runs, timed or not, include those on the perfect crystal, and the semilocal search for the defect's structures."]}}